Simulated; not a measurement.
{"formula": "MgVB3", "space_group": "Cmcm", "property": "optical response and colour of a metal", "method": {"name": "r²SCAN", "program": "dft", "known_error": "In our tests on 21 metals, its reflectance near 633 nm missed the measured one by 4 percentage points in the median, but by 19 to 28 in copper, TiN and AuAl₂, and in an earlier test by 38 in VN."}, "notes": ["The spectrum is that of independent particles, without local fields or spin–orbit coupling. The free electrons' damping isn't calculated, but taken as 0.1 eV. The transitions between bands are smeared by 0.1 eV, and their lifetimes, which would smooth peaks and dips, are left out.", "A reflectance is a flat surface's at normal incidence, and the colour is that of its mirror reflection in daylight. They and ε are means over polarisations. The film is free-standing and has that mean ε, and the sunlight is AM1.5G. The sphere is far smaller than the wavelength, and a value for a range is a mean over photon energy.", "The lowest plasmon is taken as the first energy at which ε₁ rises through zero with an ε₂ under 2, or under 5 if that zero is sharp. The strongest peak of energy loss can lie far higher. Over 8 eV ε₁ often grazes zero, so the plasmon can be many eV wide, and another zero could have counted. Its energy hasn't been tested against measurement."], "values": {"unscreened_plasma_energy_of_free_electrons_eV": 3.04, "least_unscreened_plasma_energy_over_polarisations_eV": 1.76, "polarisation_of_plasmon_and_onset": "along c", "lowest_plasmon_eV": 21.64, "interband_onset_eV": null, "reflectance_percent": {"450 nm": 47, "550 nm": 48, "633 nm": 55, "650 nm": 57}, "permittivity_at_633_nm": {"ε1": 0.36, "ε2": 24}, "interband_ε2": {"0.5 eV": 20, "0.75 eV": 18, "1 eV": 22, "1.25 eV": 26, "1.5 eV": 26, "2 eV": 22, "3 eV": 17, "5 eV": 8.6}, "colour_CIELAB": {"L*": 75, "a*": 4, "b*": 2, "C*": 5}, "sunlight_absorbed_by_an_opaque_piece_percent": 48, "daylight_through_a_10_nm_film_percent": 24, "width_of_hyperbolic_range_eV": 0.0, "absorption_of_a_small_sphere_in_water_um2_per_um3": {"400 to 700 nm": 13, "700 to 1350 nm": 3.6}, "mean_interband_ε2_from_800_to_2500_nm": 23}, "structure": {"cell": {"a": 3.127, "b": 19.873, "c": 3.008}, "sites": [["Mg", "4c", 0, 0.1978, 0.25], ["V", "4c", 0, 0.9377, 0.25], ["B", "4c", 0, 0.351, 0.25], ["B", "4c", 0, 0.5216, 0.25], ["B", "4c", 0, 0.6089, 0.25]], "relaxed_in": "r²SCAN", "starting_structure": "a calculated one from the Alexandria database"}, "ground_state": {"method": "r²SCAN", "program": "dft", "energy_above_hull_meV_per_atom": 94, "magnetic_order": "none"}, "notes_on_the_results": {"notes": ["The free electrons' plasma energy is 3.04 eV (3.1 along a, 1.8 along b and 3.8 along c). The plasmon is given for light polarised along c, where the crystal conducts best. That polarisation's ε₁ first rises through zero at 0.79 eV, but with an ε₂ of 13 that is too damped to count as a plasmon. The lowest zero that is sharp, or has little loss, is the plasmon at 21.64 eV.", "Up to 8 eV, the mean ε₂ of the transitions between bands has a local peak of 32 at 1.7 eV. For light polarised along c, the ε₂ of the transitions between bands is already over 1 at 0.3 eV, the lowest energy that is looked at, so no onset is given. A clear window, in which it stays under 1 just above the plasmon, is looked for only where the plasmon lies under 5 eV.", "At 633 nm, by axis, ε is 0.60 + 32i along a, −1.6 + 23i along b and 2.1 + 17i along c. Depending on the polarisation, it reflects 60% along a, 57% along b and 49% along c, a contrast of 12 points by the unrounded values.", "The absorption of a small sphere of it in water has no strong, clear peak between 0.5 and 5 eV, but rises to 59 μm² per μm³ by 5 eV. The sphere's plasmon needs ε₁ near −3.5 and a small ε₂.", "From 3.20 eV to 5.90 eV, ε₁ is negative for one polarisation and positive for another, and that is the widest of several such stretches. But to count as hyperbolic it has to be larger in size than ε₂ in both, and no such range is 0.05 eV wide. Within that stretch it comes nearest at 4.08 eV, where ε is −6.8 + 11i along a, −0.35 + 15i along b and 5.4 + 9.3i along c."]}, "run_times": {"this_property": ["r²SCAN single point with independent-particle optics (10 atoms, 630 k-points, 315-point k-mesh for the optics, 76 bands, k·p interpolation between the k-points): 53 s on 4 vCPUs (AMD EPYC)."]}}